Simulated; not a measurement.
{"step": "HiPr-amd* → iPr-amd* + H*", "abbreviations": {"HiPr-amd": "N,N'-diisopropylacetamidine, C8H18N2", "iPr-amd": "N,N'-diisopropylacetamidinate, C8H17N2"}, "face": "θ-CuAl₂(101)", "about": "Part of a network of reactions for the thermal atomic layer deposition of CuAl2 on itself. The slab was cut from the crystal at rev-vdW-DF2's lattice (a = 6.044, c = 4.870 Å), and is 6.3 Å thick, with its lowest 42% of atoms held and Al and Cu outermost. In rev-vdW-DF2 its surface energy is 20% above that of the lowest face that was tried, (001), at chemical potentials midway between those of the film's equilibria with its two neighbouring solids. In rev-vdW-DF2's tests of this slab with Cl, CO and an adatom, a finer k-mesh than the energies' moved an energy of adsorption by up to 0.03 eV (2.5%), a wider cell (where the site was the same) by 0.01 eV (1.1%), and more held layers by 0.11 eV (10.4%), where the percentages are of those energies' mean size. By rev-vdW-DF2's static energies this ending would take up more Al even at the film's Al-poor limit, so a lone fragment here binds to a face that would probably be partly covered. The film is taken to be this form of the crystal, though it may grow in another, or be amorphous.", "method": "Plane-wave PAW DFT in our DFT code. rev-vdW-DF2 made the structures and vibrations, from starts that learned potentials proposed, and r²SCAN+rVV10, optB88-vdW and RPBE are single points on those structures. optB88-vdW is close kin to rev-vdW-DF2, so their agreement shows little, and RPBE has no dispersion, so it binds large fragments too weakly. A star marks what is adsorbed. Each fragment is alone in its cell on a clean face, where a film that grows is crowded and rough. Energies are electronic, with no zero-point energy unless they say so. The slab is Al64Cu32, with its lowest 40 atoms held, in a cell of 1.88 nm² by 25 Å, with a dipole correction. Its k-mesh is 2×2 shifted for structures and 2×2 shifted for energies, which are extrapolated from a Gaussian smearing of 0.2 eV. Each energy had a search for lower electronic states. rev-vdW-DF2's also tested for a magnet, and the other methods have spin only where it found one. Wavenumbers are with the slab held still, so by the reduced mass the stretch of a bond to one of its atoms is too low, by up to about half where that atom is much the lighter. Reactants and products are each at their lowest found, and apart, from runs that aren't among those timed here. Free molecules and solids were relaxed in rev-vdW-DF2 too, in cells and meshes of their own, and each method has one cutoff for them and the slab. Atoms count as bonded within 1.22 times the sum of their covalent radii plus 0.1 Å, and hollows of different stacking aren't told apart.", "search": "The learned potential PET-MAD began 18 scans and 40 guesses with the bonds half made, and refined the lowest, which it also tried at 24 other places. Another learned potential climbed from 32 copies of the lowest tops. DFT tried 4 of the lowest paths, and a lower one may exist. Moves between sites and conformers are taken to be faster than the step. One calculator jumped between all these structures, which is the likely cause of any warning on its trajectory's energy.", "known_errors": ["Against 15 barriers of small molecules on Ru, Rh, Ir and NiAl, derived from measurements (three are those of functionals that match molecular beams, one of them RPBE), the mean absolute error was 0.41 eV (46% of the mean size) in rev-vdW-DF2, 0.50 (55%) in r²SCAN+rVV10, 0.35 (39%) in optB88-vdW and 0.16 (18%) in RPBE. On average rev-vdW-DF2 put the 7 from the gas 0.56 eV (77%) too low, the 5 splittings on the surface 0.29 eV (31%) too low and the 3 recombinations 0.28 eV (22%) too high. In rev-vdW-DF2, 29 differences between them of over 0.2 eV (0.87 on average) were 58% off, and 86% had the right sign. So rev-vdW-DF2 missed our pass mark (0.2 eV and 25%, with differences under 50% off and 85% right in sign). RPBE met it. Trends between faces are barely tested. No measured case had a halogen, a precursor or a large ligand, or was on Mo or a silicide.", "A random 162 steps were searched again on PET-MAD alone, about three times as hard and from another seed. In rev-vdW-DF2 its top was over 0.1 eV lower (about 14% of a typical barrier) in 24, and that much higher in 11. Only 10 of the lower ones were converged saddles that lead to the products, and those were at most 0.5 eV lower.", "As a test of the program alone, VASP made r²SCAN+rVV10 single points on the same structures for 1099 steps of smaller fragments without spin. Its barriers differed from our DFT code's by a mean 0.004 eV (0.6% of their mean size), and by at most 0.03."], "outcome": "The top is a saddle that was converged on DFT's forces, with a negative curvature along its mode. DFT relaxations from its two sides gave the structures before and after it. Those could stop at 0.05 eV/Å, so either may be a shelf and no true minimum.", "top_above_the_reactants_eV": {"rev-vdW-DF2": 0.77, "r²SCAN+rVV10": 0.97, "optB88-vdW": 0.74, "RPBE": 1.05, "range": "0.31 eV, 35% of their mean size (0.23 eV without RPBE)"}, "top_above_the_free_molecule_eV": {"rev-vdW-DF2": -0.67, "r²SCAN+rVV10": -0.74, "optB88-vdW": -0.79, "RPBE": 0.84, "range": "1.63 eV, 214% of their mean size (0.12 eV without RPBE)", "signs": "differ, but only by RPBE's"}, "reaction_energy_eV": {"rev-vdW-DF2": -0.39, "r²SCAN+rVV10": -0.42, "optB88-vdW": -0.44, "RPBE": 0.06, "range": "0.50 eV, 153% of their mean size (0.05 eV without RPBE)", "signs": "differ, but only by RPBE's"}, "rates": {"about": "By transition-state theory, at kT/h over the highest in free energy of the top and the two sides, with no tunnelling, diffusion or count of equivalent paths. Where two fragments meet, a constant is per site, and is to be multiplied by both coverages. The adsorbate's atoms vibrate harmonically on a rigid slab, with imaginary modes and those under 50 cm⁻¹ raised to that, which understates the entropy of what is loosely bound.", "°C": [200, 300, 400], "forward": {"rev-vdW-DF2_zero_point_change_to_the_top_eV": -0.23, "rev-vdW-DF2_prefactor_over_the_top_at_300_°C_per_s": "3.2e+12", "log10_rate_constant_per_s": {"rev-vdW-DF2": [6.7, 7.8, 8.5], "r²SCAN+rVV10": [4.5, 6.0, 7.0], "optB88-vdW": [6.9, 8.0, 8.7], "RPBE": [3.7, 5.3, 6.4], "range": [3.2, 2.7, 2.3], "range_without_RPBE": [2.4, 2.0, 1.7]}}, "backward": {"rev-vdW-DF2_zero_point_change_to_the_top_eV": -0.04, "rev-vdW-DF2_prefactor_over_the_top_at_300_°C_per_s": "3.6e+12", "log10_rate_constant_per_s": {"rev-vdW-DF2": [0.6, 2.7, 4.2], "r²SCAN+rVV10": [-1.9, 0.7, 2.5], "optB88-vdW": [0.4, 2.5, 4.0], "RPBE": [2.4, 4.2, 5.5], "range": [4.3, 3.5, 3.0], "range_without_RPBE": [2.5, 2.0, 1.7]}}, "from_the_gas": {"about": "Of an ideal gas that is trapped at every collision, and then either leaves or takes this step, on 15 sites a nm².", "collisions_per_site_and_s_at_10_Pa": [6800.0, 6200.0, 5700.0], "log10_chance_per_collision": {"rev-vdW-DF2": [0.0, -0.1, -0.4], "r²SCAN+rVV10": [0.0, 0.0, -0.2], "optB88-vdW": [0.0, 0.0, -0.1], "RPBE": [-14.0, -12.6, -11.5], "range": [14.0, 12.6, 11.4], "range_without_RPBE": [0.0, 0.1, 0.3]}}}, "in_rev-vdW-DF2": {"apart": {"HiPr-amd*": "N to 1 Al", "iPr-amd*": "C to 1 Al; N to 1 Al and 1 Cu; N to 1 Al", "H*": "H to 1 Al and 1 Cu"}, "along_the_path": {"before": {"eV_against_the_top_on_the_structures_mesh": -0.75, "parting_N17–H18_Å": 1.03, "bonded": "N to 1 Al"}, "top": {"eV_against_the_top_on_the_structures_mesh": 0.0, "parting_N17–H18_Å": 1.42, "bonded": "C to 1 Al; N to 1 Al (×2); H to 1 Cu"}, "after": {"eV_against_the_top_on_the_structures_mesh": -0.79, "parting_N17–H18_Å": 2.77, "bonded": "C to 1 Al; N to 1 Al (×2); H to 1 Al and 1 Cu"}}, "at_the_top": {"bonds_to_the_slab_Å": {"C5–Al(s)": [2.5], "N6–Al(s)": [1.97], "N17–Al(s)": [2.1], "H18–Cu(s)": [1.71]}, "own_bonds_Å": {"C1–C5": 1.5, "C5–N6": 1.33, "N6–C7": 1.47, "C7–C9": 1.53, "C7–C13": 1.53, "C5–N17": 1.36, "N17–C19": 1.46, "C19–C21": 1.53, "C19–C25": 1.53}, "bader_charge_e": -0.74, "bader_charges_e": {"C1": 0.03, "C5": 0.96, "N6": -1.35, "C7": 0.35, "C9": 0.02, "C13": 0.02, "N17": -1.23, "C19": 0.36, "C21": 0.02, "C25": 0.02}, "work_function_eV": {"clean": 4.58, "with_it": 3.77}, "d_band_centre_of_the_bonded_atoms_when_clean_eV": -3.3, "largest_move_of_a_slab_atom_Å": 0.42, "wavenumbers_cm-1": "917i 33 51 64 74 93 110 114 126 159 187 198 202 220 230 232 245 289 306 353 391 407 420 483 566 590 663 753 787 851 855 899 900 923 925 929 954 992 1010 1064 1111 1122 1133 1136 1154 1211 1286 1295 1308 1333 1344 1348 1352 1367 1370 1398 1423 1425 1427 1430 1433 1440 1445 1450 1453 1456 1512 2800 2857 2938 2939 2941 2944 2946 3005 3006 3006 3006 3009 3010 3020 3023 3038 3080", "structure_Å": "C1 0.00 0.00 4.32; H2 0.71 0.67 4.81; H3 -0.97 0.10 4.81; H4 0.34 -1.04 4.46; C5 -0.10 0.30 2.85; N6 0.84 0.83 2.08; C7 2.18 1.25 2.50; H8 2.70 1.44 1.54; C9 3.00 0.17 3.21; H10 4.06 0.47 3.21; H11 2.92 -0.79 2.68; H12 2.69 0.03 4.26; C13 2.14 2.59 3.25; H14 1.66 2.49 4.23; H15 1.59 3.34 2.67; H16 3.17 2.95 3.40; N17 -1.16 -0.04 2.07; H18 -0.75 -1.05 1.16; C19 -2.51 -0.40 2.50; H20 -3.04 -0.59 1.54; C21 -3.23 0.77 3.17; H22 -4.30 0.53 3.30; H23 -2.81 0.99 4.17; H24 -3.16 1.67 2.55; C25 -2.60 -1.71 3.29; H26 -2.03 -2.51 2.79; H27 -3.65 -2.04 3.34; H28 -2.23 -1.61 4.32; Al(s) -0.21 0.83 0.42; Cu(s) -0.23 -1.73 -0.31"}}, "notes": ["Whatever has over nine atoms other than H is in a wider cell than the rest. Each energy is taken against its own cell's clean slab.", "No barrier was sought between the gas and its adsorbed state."], "run_times": ["a search for a fragment's poses with the learned potential PET-MAD (124 atoms): 1,387 s on 16 vCPUs (AMD EPYC).", "a search for a step's saddles with the learned potential PET-MAD (124 atoms): 944 s on 16 vCPUs (AMD EPYC).", "rev-vdW-DF2 search for a saddle and its ends in our DFT code, with the learned potential PET-MAD choosing the steps, 2 runs (124 atoms): 859 to 2,201 s each on 16 vCPUs (AMD EPYC, Intel Xeon).", "rev-vdW-DF2 relaxation of a slab in our DFT code (96 atoms): 142 s on 16 vCPUs (Intel Xeon).", "rev-vdW-DF2 single point on a slab in our DFT code, with a search for lower electronic states, 3 runs (96 to 124 atoms): 40 to 200 s each on 16 vCPUs (AMD EPYC, Intel Xeon).", "r²SCAN+rVV10 single point on a slab in our DFT code, with a search for lower electronic states, 2 runs (96 to 124 atoms): 93 to 136 s each on 16 vCPUs (AMD EPYC, Intel Xeon).", "optB88-vdW single point on a slab in our DFT code, with a search for lower electronic states, 2 runs (96 to 124 atoms): 31 to 80 s each on 16 vCPUs (AMD EPYC, Intel Xeon).", "RPBE single point on a slab in our DFT code, with a search for lower electronic states, 2 runs (96 to 124 atoms): 27 to 29 s each on 16 vCPUs (AMD EPYC).", "searches for saddles and their ends with a learned potential, and not DFT (124 atoms): 34 s on one shared H100.", "rev-vdW-DF2 force constants of an adsorbate by finite differences in our DFT code, 5 runs (124 atoms): 619 to 2,853 s each on 16 vCPUs (AMD EPYC, Intel Xeon)."]}